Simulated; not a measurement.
{"formula": "Rb2AuSbBr6", "space_group": "P1", "property": "orbital make-up of the electronic states", "method": {"name": "r²SCAN+rVV10, with Löwdin's projections of the states", "program": "our DFT code", "known_error": "In our tests on 61 crystals, our DFT code and VASP agreed within 0.05 eV on a centre and 1 point on a share nine times in ten, but another choice of orbitals often changes a share by 10 to 60% of itself, and typically moves a centre by 0.1 eV, or by 0.3 for an early metal's d and 0.7 for a metal's p."}, "notes": ["Our DFT code projects the states on free atoms' orbitals, made orthogonal by Löwdin's method, and our own script averages over energy, so counts and shares are approximate.", "A shell's centre is the mean energy of the middle 80% of its filled states, over all its element's atoms, and its marks are the means around their 10% and 90% points. Its count includes its share of the bonds, so a formally empty shell has one too.", "Energies are from the valence-band top, and states are counted down to −12 eV, or −17 for Rb 4p, Sb 5s, Sb 5p and Br 4p. A shell may have gaps between its marks, so its centre is a mean and needn't be a level. Weight in a distant band can pull a mark far out, and the centre too.", "The shares of the highest filled and the lowest empty state are means over any states that are degenerate with them. Those within 0.3 eV can differ, since a flatter band nearby can outweigh that state.", "The rest of the states lies in shells that aren't named, such as most elements' outer s, or in no orbital, as between the atoms. Most metals' empty p shells aren't projected on, so their neighbours' counts and shares take in part of that weight.", "These states are calculated without spin–orbit coupling, which would split Au 5d, Br 4p, Rb 4p and Sb 5p.", "The remaining notes are on the crystal's structure and ground state.", "In our tests on compounds of Rh, Ir, Pd, Pt or Au with oxygen or a halogen, the gap in r²SCAN+rVV10 was typically 30 to 50% narrower than HSE06's, which may itself be too wide."], "caution": "The crystal's structure or ground state is in some doubt; see the notes after the results.", "structure": {"cell": {"a": 8.109, "b": 7.955, "c": 7.69, "alpha": 120.12, "beta": 90.25, "gamma": 119.64}, "sites": [["Rb", "1a", 0, 0, 0], ["Rb", "1a", 0.4538, 0.9754, 0.4503], ["Au", "1a", 0.2172, 0.5297, 0.5511], ["Sb", "1a", 0.7499, 0.5092, 0.2204], ["Br", "1a", 0.0439, 1.0019, 0.4624], ["Br", "1a", 0.4423, 0.0314, 0.0205], ["Br", "1a", 0.5542, 0.5257, 0.9605], ["Br", "1a", 0.5537, 0.6463, 0.5526], ["Br", "1a", 0.8927, 0.4588, 0.5525], ["Br", "1a", 0.9861, 0.4295, 0.0039]], "relaxed_in": "r²SCAN+rVV10", "starting_structure": "a calculated one from the Alexandria database"}, "values": {"filled_shells": {"Rb 4p": {"electrons_per_atom": 6.0, "centre_eV": -10.24, "lower_mark_eV": -10.3, "upper_mark_eV": -10.2}, "Au 5d": {"electrons_per_atom": 9.7, "centre_eV": -2.45, "lower_mark_eV": -4.3, "upper_mark_eV": -1.1}, "Sb 5s": {"electrons_per_atom": 1.9, "centre_eV": -7.76, "lower_mark_eV": -11.8, "upper_mark_eV": -0.4}, "Sb 5p": {"electrons_per_atom": 2.2, "centre_eV": null, "lower_mark_eV": null, "upper_mark_eV": -2.5}, "Br 4p": {"electrons_per_atom": 5.5, "centre_eV": -2.29, "lower_mark_eV": -4.3, "upper_mark_eV": -1.0}}, "shares_within_0.3_eV_of_the_valence_band_top_percent": {"Br 4p": 70, "Sb 5s": 15, "Au 5d": 10, "Sb 5p": 1, "the rest": 4}, "shares_within_0.3_eV_of_the_conduction_band_bottom_percent": {"Sb 5p": 42, "Br 4p": 27, "Au 5d": 3, "Sb 5s": 1, "the rest": 27}, "shares_of_the_highest_filled_state_percent": {"Br 4p": 69, "Sb 5s": 15, "Au 5d": 10, "Sb 5p": 1, "the rest": 5}, "shares_of_the_lowest_empty_state_percent": {"Sb 5p": 45, "Br 4p": 24, "Au 5d": 3, "Sb 5s": 1, "the rest": 27}}, "ground_state": {"method": "r²SCAN+rVV10", "program": "our DFT code", "energy_above_hull_meV_per_atom": 62, "magnetic_order": "none"}, "notes_on_the_results": {"notes": ["Part of Sb 5p lies far down, among the s bands, which pull its lower mark down to −13.0 eV, and can pull its centre too, which comes out at −4.63 eV, so neither is given as a value.", "The highest energy at which Rb 4p holds most of the states is −10.18 eV, and the next band begins 1.20 eV above that.", "The remaining notes are on the crystal's structure and ground state.", "The crystal's relaxation moved far from the starting structure."]}, "run_times": {"this_property": ["Our DFT code, r²SCAN+rVV10 single point with density of states (10 atoms, 4×4×4 k-mesh, 9×9×9 k-mesh for the density of states): 2.4 min on 16 vCPUs (Intel Xeon)."]}}